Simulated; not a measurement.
{"formula": "KCoF3", "space_group": "Pm-3m", "property": "the electronic and static permittivities, Born charges and optical vibrations at Γ", "method": {"name": "the dielectric response, starting from the crystal as relaxed in RPBE", "program": "our DFT code", "run_in": "RPBE", "as_run": ["Our DFT code calculated the response to a field and the vibrations at Γ by perturbation theory in RPBE, for the relaxed crystal, in its magnetic order and averaged over that order's domains."], "by_quantity": ["birefringence: RPBE, of the electrons alone, at long wavelengths; in size", "refractive index: RPBE, of the electrons alone, at long wavelengths"], "in_general": "Perturbation theory gives the electronic permittivity and, except in most magnets, the Born charges. Where it can't take the ground state's functional, another stands in. Harmonic vibrations give the ions' part. Against measurements, r²SCAN's electronic permittivity was typically 5% off (HSE06's 2%), at worst 31% high or 66% low, and the top frequency 3%. Across 120 crystals, r²SCAN's static permittivity was typically 4% off below 20, and 21% above. Our DFT code gives the electrons' response and force constants. A repeat uses VASP. Our own scripts take slopes where runs give only forces or Berry phases, impose symmetry and sum rules, find the modes, and apply Gonze and Lee's formulas.", "caveats": ["In our tests r²SCAN's ε∞ was 7% above measurement in GaAs, but 29% in Cu₂O, whose band edge has d states."]}, "notes": ["Our DFT code calculated the response to a field and the vibrations at Γ by perturbation theory in RPBE, for the relaxed crystal, in its magnetic order and averaged over that order's domains."], "caution": "Some of these results are doubtful; see the notes after them.", "values": {"electronic_permittivity": 2.81, "static_permittivity": 10.1, "refractive_index": 1.676, "birefringence": 0, "lowest_optical_vibration_at_Γ_in_cm⁻¹": 111, "highest_vibration_at_Γ_without_the_longitudinal_shift_in_cm⁻¹": 326, "highest_vibration_at_Γ_with_the_longitudinal_shift_in_cm⁻¹": 419}, "structure": {"cell": {"a": 4.201}, "sites": [["K", "1a", 0, 0, 0], ["Co", "1b", 0.5, 0.5, 0.5], ["F", "3c", 0, 0.5, 0.5]], "relaxed_in": "RPBE", "starting_structure": "a measured one from the Crystallography Open Database"}, "notes_on_the_results": {"notes": ["Electronic permittivity ε∞, with the ions held: 2.81. Well below the gap and above the vibrations, the mean gives a refractive index of 1.676. In RPBE, whose gaps are usually too narrow, the least direct gap is only 0.90 eV, so the index and the figures that follow from it may be too large. In our tests r²SCAN's ε∞ was 7% above measurement in GaAs, but 29% in Cu₂O, whose band edge has d states.", "Born charges in e, as means over directions: K +1.20, Co +2.41, F −1.20 (principal values −2.00, −0.81 and −0.81).", "Static permittivity, with the ions free and the cell held: 10.1. Of the 7.31 that the ions add to the mean, 3.32 comes from the vibration at 111 cm⁻¹ (kinetic energy 74% K, 15% F and 10% Co), 2.87 from that at 199 cm⁻¹ (55% F and 44% Co) and 1.13 from that at 326 cm⁻¹ (93% F). The polar vibrations' mean frequency, weighted by what each adds and taken over inverse squares, is 144 cm⁻¹.", "Optical vibrations at Γ, without the longitudinal shift, in cm⁻¹: 111* (×3), 158 (×3), 199* (×3), 326* (×3). Those marked * are infrared-active. The lowest one's kinetic energy is 74% K, 15% F and 10% Co, and the highest one's 93% F. With the field that a long polar wave brings, the highest frequency in any direction is 419 cm⁻¹, and that vibration's kinetic energy is 76% F and 21% Co."], "on_the_method": {"caveats": ["In RPBE, whose gaps are usually too narrow, the least direct gap is only 0.90 eV, so the index and the figures that follow from it may be too large."]}}, "run_times": {"this_calculation": ["Our DFT code, RPBE DFPT Γ-point phonons, permittivity and Born charges with their ground state (10 atoms, 196 k-points, 256-point k-mesh for the field's response in a reduced basis, spin-polarised): 2.8 min on 16 vCPUs (AMD EPYC)."]}}